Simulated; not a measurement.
{"formula": "Ba3Pd8Au", "space_group": "R3m", "property": "relaxed structure and formation energy", "method": {"name": "r²SCAN", "program": "dft", "known_error": "On alloys and other crystals with few anions or none in our tests, it missed measured formation enthalpies by 0.05 eV per atom and volumes by 1.5% on average. Its competing phases and elements may have used any of our builds. Put on one zero, their energies agreed within 0.13 meV per atom in nine of ten, but about one magnetic run in fifty ended in another state."}, "notes": ["A learned potential took the relaxation's first steps, and DFT finished it. No distortion of lower symmetry was looked for, except any that an order of spins or orbitals brings, so the crystal may be unstable against one.", "The values with spin–orbit coupling rest on a further run, with no atom moved. All the others leave it out.", "The hull is built from a list of measured and predicted phases of these elements, in the same method. Most of those were relaxed by a learned potential and then loosely by DFT, which in a few left the potential's cell as it was.", "In our tests the cohesive energies of 22 transition metals missed by 0.4 eV per atom on average, and a compound carries its elements' errors in proportion.", "The states at the Fermi level are averaged over about 0.1 eV.", "A label such as Ba1 counts that element's sites, in the structure's order.", "The formation energy is relative to bcc Ba, fcc Pd (ferromagnetic in r²SCAN, unlike the real metal; the moments lower that metal by about 10 meV per Pd atom) and fcc Au.", "Our list of phases has no other structure of this formula, so none was compared."], "structure": {"cell": {"a": 5.617, "c": 27.114}, "sites": [["Ba", "3a", 0, 0, 0], ["Ba", "3a", 0, 0, 0.1293], ["Ba", "3a", 0, 0, 0.5167], ["Pd", "3a", 0, 0, 0.3166], ["Pd", "3a", 0, 0, 0.8175], ["Pd", "9b", 0.1663, 0.8337, 0.9024], ["Pd", "9b", 0.1664, 0.8336, 0.3991], ["Au", "3a", 0, 0, 0.6441]], "relaxed_in": "r²SCAN", "before_relaxation": {"source": "a calculated one from the Alexandria database", "space_group": "R3m", "cell": {"a": 5.673, "c": 27.498}, "sites": [["Ba", "3a", 0, 0, 0], ["Ba", "3a", 0, 0, 0.1291], ["Ba", "3a", 0, 0, 0.5157], ["Pd", "3a", 0, 0, 0.3164], ["Pd", "3a", 0, 0, 0.8174], ["Pd", "9b", 0.1663, 0.8337, 0.9022], ["Pd", "9b", 0.1667, 0.8333, 0.3987], ["Au", "3a", 0, 0, 0.6424]]}}, "values": {"formation_energy_eV_per_atom": -0.472, "energy_above_hull_meV_per_atom": 83, "cohesive_energy_eV_per_atom": 4.0, "band_gap_eV": 0.0, "states_at_fermi_level_per_eV_per_atom": 0.62, "unenhanced_sommerfeld_coefficient_mJ_per_K2_per_mol_of_atoms": 1.46, "density_g_per_cm3": 9.82, "volume_Å3_per_atom": 20.58, "magnetic_order": "none", "formation_energy_with_spin_orbit_eV_per_atom": -0.466, "band_gap_with_spin_orbit_eV": 0.0, "states_at_fermi_level_with_spin_orbit_per_eV_per_atom": 0.62, "dimensions_of_bonding": 3, "is_polar": true, "nearest_neighbours_Å": {"Pd–Pd": 2.73, "Pd–Au": 2.89, "Ba–Pd": 3.1}, "neighbours": {"Ba1": "12 Pd (3 at 3.10, 3 at 3.27 and 6 at 3.33 Å), 3 Au at 3.30 Å and 1 Ba at 3.51 Å", "Ba2": "12 Pd (3 at 3.29, 6 at 3.30 and 3 at 3.31 Å) and 4 Ba (1 at 3.51 and 3 at 3.56 Å)", "Ba3": "12 Pd (6 at 3.15, 3 at 3.36 and 3 at 3.58 Å), 1 Au at 3.45 Å and 3 Ba at 3.56 Å", "Pd1": "6 Pd (3 at 2.73 and 3 at 2.76 Å), 3 Au at 3.25 Å and 3 Ba at 3.27 Å [distorted icosahedron]", "Pd2": "6 Pd (3 at 2.81 and 3 at 2.82 Å) and 6 Ba (3 at 3.29 and 3 at 3.36 Å) [icosahedron]", "Pd3": "6 Pd (1 at 2.73, 2 at 2.80 and 3 at 2.81 Å), 4 Ba (1 at 3.10, 2 at 3.15 and 1 at 3.31 Å) and 2 Au at 3.47 Å [distorted icosahedron]", "Pd4": "6 Pd at 2.76 to 2.82 Å, 1 Au at 2.89 Å and 5 Ba (2 at 3.30, 2 at 3.33 and 1 at 3.58 Å) [icosahedron]", "Au": "12 Pd (3 at 2.89, 3 at 3.25 and 6 at 3.47 Å) and 4 Ba (3 at 3.30 and 1 at 3.45 Å)"}, "lowest_mixture_of_other_formulas": [{"formula": "BaPd3", "space_group": "R-3m", "share_of_atoms": 0.5, "formation_energy_eV_per_atom": -0.511, "structure_is_from": "OQMD"}, {"formula": "Ba3Pd7Au2", "space_group": "R-3m", "share_of_atoms": 0.5, "formation_energy_eV_per_atom": -0.599, "structure_is_from": "Alexandria"}], "energy_above_that_mixture_meV_per_atom": 83}, "notes_on_the_results": {"notes": ["No lower state came from starting with parallel or opposed spins."]}, "run_times": {"relaxation_and_ground_state": ["The learned potential PET-MAD, first guess at the structure, which DFT may not use (12 atoms): 18 s on 4 vCPUs (AMD EPYC).", "r²SCAN single point, 11 runs (12 atoms): from 13 s (32 k-points, spin-polarised) to 57 s (196 k-points, spin-polarised, light settings) on 4 vCPUs, summing to 8.0 min.", "r²SCAN single point (12 atoms, 196 k-points, spin-polarised, light settings): 49 s on 16 vCPUs (Intel Xeon).", "r²SCAN relaxation (12 atoms, 196 k-points, 5 steps): 18 s on 16 vCPUs (Intel Xeon).", "r²SCAN single point with band energies (12 atoms, 196 k-points, bands at 98 k-points): 19 s on 16 vCPUs (Intel Xeon).", "r²SCAN single point with density of states (12 atoms, 108 k-points, 864-point k-mesh for the density of states): 27 s on 16 vCPUs (Intel Xeon).", "r²SCAN+SOC single point with density of states (12 atoms, 108 k-points, 864-point k-mesh for the density of states): 40 s on 16 vCPUs (AMD EPYC).", "Together these used 74 vCPU-minutes."]}}